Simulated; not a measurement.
{"formula": "ZnGa2Se2S2", "space_group": "C2", "property": "large polarons", "method": {"name": "r²SCAN, by Fröhlich's model and Feynman's solution of it, from the band masses, the Born charges and the vibrations at Γ", "program": "dft", "known_error": "In our tests on six simple semiconductors and halides, the electrons' coupling lay within 20% of the value that follows from measurements in five (listed by Devreese, arXiv:cond-mat/0004497) and was half of it in CuCl (whose measured phonon we took from memory), and holes, edges of d or f bands and compounds of Pb, Bi or Po weren't tested."}, "notes": ["Spin–orbit coupling is left out. Where an edge is made of the levels of Se, other than s levels, it can change that carrier's mass severalfold, and the other values change with the mass.", "Masses are in electron masses, at the polar phonons' energy from each band edge, and α is the Fröhlich coupling. The model leaves out short-range forces, which can trap a carrier whatever its α.", "The remaining notes are on the crystal's structure and ground state.", "The gap in r²SCAN is typically 20 to 30% too narrow, by our tests."], "structure": {"cell": {"a": 7.623, "b": 10.638, "c": 5.431, "beta": 134.11}, "sites": [["Zn", "2a", 0, 0, 0], ["Ga", "2a", 0, 0.4975, 0], ["Ga", "2b", 0, 0.7401, 0.5], ["Se", "4c", 0.2324, 0.3619, 0.4951], ["S", "4c", 0.2434, 0.6241, -0.0026]], "relaxed_in": "r²SCAN", "starting_structure": "a calculated one from the Open Quantum Materials Database"}, "values": {"electron_frohlich_coupling": 0.506, "electron_polaron_binding_meV": 18, "electron_polaron_mass_m_e": 0.23, "hole_frohlich_coupling": 0.984, "hole_polaron_binding_meV": 34, "hole_polaron_mass_m_e": 0.73, "mean_longitudinal_polar_phonon_meV": 35}, "ground_state": {"method": "r²SCAN", "program": "dft", "energy_above_hull_meV_per_atom": 6, "magnetic_order": "none"}, "notes_on_the_results": {"notes": ["ε∞ is 6.11 and ε₀ is 9.22, and 1/ε∞ − 1/ε₀, as a mean over directions, is 0.0551. The longitudinal polar modes that screen most lie between 18 and 45 meV.", "Electrons, at Γ: the conductivity mass is 0.21, and α uses ⟨√m⟩² = 0.21. Summed over the polar modes, α is 0.51, and with a mean phonon of 35 meV the length √(ħ/2mω) is 23.0 Å. The polaron is bound by 17.7 meV, and its mass is 0.23.", "Holes, at Γ: the conductivity mass is 0.56, and α uses ⟨√m⟩² = 0.76. Summed over the polar modes, α is 0.98, and with a mean phonon of 34 meV the length √(ħ/2mω) is 12.1 Å. The polaron is bound by 34.1 meV, and its mass is 0.73. With the band's anisotropy, the coupling adds to the polaron's mass, to first order, as α = 1.47 would in a round band. By direction and band, the masses run from about 0.17 to 8.1 or more, so one mass stands for them only roughly.", "Each band within 0.12 eV of an edge is calculated out to 0.4 Å⁻¹ from it, and interpolated smoothly between the calculated directions. The conductivity mass is from the carriers' mean squared speed in those bands, by Boltzmann's weights. Their kT is set to two fifths of the phonons' energy, so that a parabolic band's current would be carried at that energy.", "For the coupling and the range of masses, a band is taken as a parabola in each direction, which understates α and the polaron's mass where it flattens further out. Where it doesn't reach the phonons' energy, the parabola is fitted where it comes nearest to that, and is rough. In the coupling, a split-off band counts by its Boltzmann factor at 300 K, or is left out if it's over 0.04 eV away and flat in some direction. A polaron's mass is the conductivity mass times the factor that Feynman's whole solution gives for the ellipsoid that best fits its band."]}, "run_times": {"this_property": ["r²SCAN DFPT Γ-point phonons, permittivity and Born charges with their ground state (7 atoms, 96 k-points, further k-points of its own for the field's response): 79 s on 16 vCPUs (Intel Xeon).", "r²SCAN single point with band energies (7 atoms, 75 k-points, bands at 105 k-points): 20 s on 4 vCPUs (Intel Xeon).", "r²SCAN single point with band energies (7 atoms, 75 k-points, bands at 169 k-points): 19 s on 4 vCPUs (Intel Xeon).", "Together these used 24 vCPU-minutes."]}}